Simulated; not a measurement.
{"formula": "YInTeS", "space_group": "R3m", "property": "large polarons", "method": {"name": "r²SCAN+rVV10, by Fröhlich's model and Feynman's solution of it, from the band masses, the Born charges and the vibrations at Γ, with the response to a field in r²SCAN", "program": "dft", "known_error": "In our tests on six simple semiconductors and halides, the electrons' coupling lay within 20% of the value that follows from measurements in five (listed by Devreese, arXiv:cond-mat/0004497) and was half of it in CuCl (whose measured phonon we took from memory), and holes, edges of d or f bands and compounds of Pb, Bi or Po weren't tested."}, "notes": ["Spin–orbit coupling is left out. Where an edge is made of the levels of In or Te, other than s levels, it can change that carrier's mass severalfold, and the other values change with the mass.", "Masses are in electron masses, at the polar phonons' energy from each band edge, and α is the Fröhlich coupling. The model leaves out short-range forces, which can trap a carrier whatever its α.", "Here k is in the reciprocal vectors of the cell that is given.", "The remaining notes are on the crystal's structure and ground state.", "Without spin–orbit coupling, a narrow gap in r²SCAN+rVV10 of a compound of Sb, Te, Hg or Tl can be too wide as well as too narrow."], "caution": "Some of these results are doubtful; see the notes after them.", "structure": {"cell": {"a": 4.193, "c": 23.434}, "sites": [["Y", "3a", 0, 0, 0], ["In", "3a", 0, 0, 0.1602], ["Te", "3a", 0, 0, 0.5811], ["S", "3a", 0, 0, 0.3842]], "relaxed_in": "r²SCAN+rVV10", "starting_structure": "a calculated one from the Alexandria database"}, "values": {"electron_frohlich_coupling": null, "electron_polaron_binding_meV": null, "electron_polaron_mass_m_e": null, "hole_frohlich_coupling": 0.835, "hole_polaron_binding_meV": 20, "hole_polaron_mass_m_e": 0.33, "mean_longitudinal_polar_phonon_meV": 24}, "ground_state": {"method": "r²SCAN+rVV10", "program": "dft", "energy_above_hull_meV_per_atom": 113, "magnetic_order": "none"}, "notes_on_the_results": {"notes": ["ε∞ is 9.31 and ε₀ is 21.7, and 1/ε∞ − 1/ε₀, as a mean over directions, is 0.0613. The longitudinal polar modes that screen most lie between 14 and 35 meV.", "Electrons, at a point near k = (0.14, 0.43, 1): the conductivity mass is 0.64, and α uses ⟨√m⟩² = 0.86. Summed over the polar modes, α is 1.39, and with a mean phonon of 24 meV the length √(ħ/2mω) is 13.5 Å. The polaron is bound by 34.1 meV, and its mass is 0.92. With the band's anisotropy, the coupling is taken to add to the polaron's mass as α = 1.92 would in a round band. By direction and band, the masses run from about 0.27 to 3.3 or more, so one mass stands for them only roughly. None of these numbers for the electrons counts as a value, since in r²SCAN+rVV10 another valley at a point near k = (0.41, 0.18, 0.5), or a flat stretch of the band, lies within 0.05 eV of their edge, and the model leaves that out.", "Holes, at the zone-boundary point k = (0, 0, 1.5): the conductivity mass is 0.28, and α uses ⟨√m⟩² = 0.31. Summed over the polar modes, α is 0.84, and with a mean phonon of 24 meV the length √(ħ/2mω) is 22.8 Å. The polaron is bound by 20.2 meV, and its mass is 0.33.", "With so narrow a calculated gap, ε∞ and a light band's mass can be far off, and the polarons' values with them."]}, "run_times": {"this_property": ["r²SCAN+rVV10 finite-difference Γ-point phonons with their ground state (4 atoms, 196 k-points): 19 s on 16 vCPUs (Intel Xeon).", "r²SCAN DFPT permittivity and Born charges with their ground state (4 atoms, 196 k-points, further k-points of its own for the field's response): 49 s on 4 vCPUs (Intel Xeon).", "r²SCAN+rVV10 single point with band energies, 4 runs (4 atoms, 100 k-points): from 8 s (bands at 1 k-point) to 30 s (bands at 196 k-points) on 4 vCPUs (Intel Xeon), summing to 57 s.", "Together these used 12 vCPU-minutes."]}}